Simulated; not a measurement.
{"formula": "CsSnAs", "space_group": "C2/m", "property": "orbital make-up of the electronic states", "method": {"name": "r²SCAN+rVV10, with Löwdin's projections of the states", "program": "our DFT code", "known_error": "In our tests on 61 crystals, our DFT code and VASP agreed within 0.05 eV on a centre and 1 point on a share nine times in ten, but another choice of orbitals often changes a share by 10 to 60% of itself, and typically moves a centre by 0.1 eV, or by 0.3 for an early metal's d and 0.7 for a metal's p."}, "notes": ["Our DFT code projects the states on free atoms' orbitals, made orthogonal by Löwdin's method, and our own script averages over energy, so counts and shares are approximate.", "A shell's centre is the mean energy of the middle 80% of its filled states, over all its element's atoms, and its marks are the means around their 10% and 90% points. Its count includes its share of the bonds, so a formally empty shell has one too.", "Energies are from the valence-band top, and states are counted down to −17 eV. A shell may have gaps between its marks, so its centre is a mean and needn't be a level. Weight in a distant band can pull a mark far out, and the centre too.", "The shares of the highest filled and the lowest empty state are means over any states that are degenerate with them. Those within 0.3 eV can differ, since a flatter band nearby can outweigh that state.", "The rest of the states lies in shells that aren't named, such as most elements' outer s, or in no orbital, as between the atoms. Most metals' empty p shells aren't projected on, so their neighbours' counts and shares take in part of that weight.", "The empty d shell of Cs isn't projected on, so the other atoms' shares take in part of that weight.", "These states are calculated without spin–orbit coupling, which would split Cs 5p and Sn 5p."], "caution": "The crystal's structure or ground state is in some doubt; see the notes after the results.", "values": {"filled_shells": {"Cs 5p": {"electrons_per_atom": 5.9, "centre_eV": -10.02, "lower_mark_eV": -10.7, "upper_mark_eV": -9.6}, "Sn 5s": {"electrons_per_atom": 1.6, "centre_eV": -6.86, "lower_mark_eV": -10.9, "upper_mark_eV": -2.0}, "Sn 5p": {"electrons_per_atom": 2.3, "centre_eV": null, "lower_mark_eV": null, "upper_mark_eV": -1.1}, "As 4s": {"electrons_per_atom": 1.7, "centre_eV": -10.56, "lower_mark_eV": -12.0, "upper_mark_eV": -6.1}, "As 4p": {"electrons_per_atom": 4.0, "centre_eV": -2.43, "lower_mark_eV": -5.9, "upper_mark_eV": -0.8}}, "shares_within_0.3_eV_of_the_valence_band_top_percent": {"As 4p": 35, "Sn 5p": 34, "Sn 5s": 22, "As 4s": 1, "the rest": 9}, "shares_within_0.3_eV_of_the_conduction_band_bottom_percent": {"Sn 5p": 63, "Sn 5s": 16, "As 4p": 10, "As 4s": 1, "the rest": 11}, "shares_of_the_highest_filled_state_percent": {"As 4p": 37, "Sn 5p": 33, "Sn 5s": 23, "As 4s": 1, "the rest": 7}, "shares_of_the_lowest_empty_state_percent": {"Sn 5p": 66, "Sn 5s": 19, "As 4p": 5, "the rest": 11}}, "structure": {"cell": {"a": 12.729, "b": 4.106, "c": 9.792, "beta": 127.4}, "sites": [["Cs", "4i", 0.0739, 0, 0.381], ["Sn", "4i", 0.3691, 0, 0.9831], ["As", "4i", 0.2784, 0, 0.2209]], "relaxed_in": "r²SCAN+rVV10", "starting_structure": "a calculated one from the Alexandria database"}, "ground_state": {"method": "r²SCAN+rVV10", "program": "our DFT code", "energy_above_hull_meV_per_atom": 32, "magnetic_order": "none"}, "notes_on_the_results": {"notes": ["Part of Sn 5p lies far down, among the s bands, which pull its lower mark down to −10.1 eV, and can pull its centre too, which comes out at −3.36 eV, so neither is given as a value.", "The highest energy at which Cs 5p holds most of the states is −9.51 eV, and the next band begins 1.45 eV above that.", "The remaining notes are on the crystal's structure and ground state.", "Started from a learned potential's guess instead, DFT relaxes the crystal into another form, with space group C2/m and 35.72 Å³ per atom, which is 35 meV per atom lower.", "The crystal lies 32 meV per atom above another structure of this formula, one built by analogy with a form of CsBaAs, in space group Pnma.", "In r²SCAN+rVV10, a gap as narrow as this crystal's is often half the real one, or less."]}, "run_times": {"this_property": ["Our DFT code, r²SCAN+rVV10 single point with density of states (6 atoms, 8×8×8 k-mesh, 15×15×15 k-mesh for the density of states): 74 s on 16 vCPUs (Intel Xeon)."]}}